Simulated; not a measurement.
{"formula": "Li2Sr4Al2Ta2ON8", "space_group": "P2_1/c", "property": "spin–orbit splittings at the band edges", "method": {"name": "r²SCAN with spin–orbit coupling", "program": "dft", "known_error": "In our tests on 11 semiconductors with no atom heavier than tellurium, r²SCAN's split-off energies were typically 5% under the measured ones (in Carrier and Wei, arXiv:cond-mat/0403409), while its gaps are usually too narrow, and its spin splittings have had only one test against measurement (Sakano et al., arXiv:1205.3005)."}, "notes": ["The bands, and so the gap, were made self-consistent with spin–orbit coupling, with no atom moved.", "The crystal has an inversion, which with time reversal keeps every level twofold, so no band's spins are split.", "Coordinates of k are in the reciprocal axes of the conventional cell.", "The remaining notes are on the crystal's structure and ground state.", "The gap in r²SCAN is typically 20 to 30% too narrow, by our tests."], "values": {"r²SCAN_gap_without_the_coupling_eV": 3.2, "r²SCAN_gap_with_the_coupling_eV": 3.2, "valence_top_at": "zone-boundary point k = (0.5, 0, 0)", "conduction_bottom_at": "Γ", "valence_spin_splitting_meV": 0, "valence_spin_splitting_coefficient_α_eV_Å": 0, "conduction_spin_splitting_meV": 0, "conduction_spin_splitting_coefficient_α_eV_Å": 0}, "structure": {"cell": {"a": 6.006, "b": 9.996, "c": 10.853, "beta": 120.11}, "sites": [["Li", "4e", 0.3079, 0.0121, 0.0034], ["Sr", "4e", 0.0662, 0.2431, 0.0718], ["Sr", "4e", 0.2622, 0.5642, 0.7967], ["Al", "4e", 0.3849, 0.2463, 0.9027], ["Ta", "4e", 0.2754, 0.599, 0.24], ["O", "2a", 0, 0, 0], ["N", "4e", 0.0676, 0.1671, 0.3305], ["N", "4e", 0.3153, 0.0871, 0.7965], ["N", "4e", 0.3839, 0.632, 0.1011], ["N", "4e", 0.4964, 0.6959, 0.411]], "relaxed_in": "r²SCAN", "starting_structure": "a calculated one from the Materials Project"}, "ground_state": {"method": "r²SCAN", "program": "dft", "energy_above_hull_meV_per_atom": 4, "magnetic_order": "none"}, "notes_on_the_results": {"notes": ["Without the coupling, neither edge is a threefold level that lies clear of the other bands, so no split-off energy is given."]}, "run_times": {"this_property": ["r²SCAN+SOC single point with band energies (38 atoms, 20 k-points, with a search for the band edges over many further k-points): 41 s on 16 vCPUs (AMD EPYC)."]}}